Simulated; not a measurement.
{"formula": "BaFeF6", "space_group": "R-3m", "property": "Bader charges", "method": {"name": "r²SCAN+U (U = 2.5 eV on Fe), with Bader's analysis of the density", "program": "our DFT code", "known_error": "In our tests on over 100 crystals, our DFT code's and VASP's mean charges of an element differed by 0.01 e in the median, and by about 0.3 e at most, in perchlorates, where our DFT code's match a calculation with all the electrons."}, "notes": ["A Bader charge is not an oxidation state: in a salt it's usually smaller, and in an alloy it also counts how the atoms share the space.", "Our own script averages the atoms' charges, and gives any maximum of the density on a bond between two like atoms of a non-metal or metalloid to those atoms.", "Electrons between the atoms, as in an electride, count as an atom's unless the density has a maximum there.", "The remaining notes are on the crystal's structure and ground state.", "r²SCAN+U can choose the wrong magnetic order, or give one to a crystal that really has none."], "caution": "The crystal's structure or ground state is in some doubt; see the notes after the results.", "values": {"mean_charges_e": {"Ba": 1.79, "Fe": 2.22, "F": -0.67}, "mean_basin_volumes_Å3": {"Ba": 22.6, "Fe": 6.4, "F": 13.8}}, "structure": {"cell": {"a": 7.398, "c": 7.068}, "sites": [["Ba", "3a", 0, 0, 0], ["Fe", "3b", 0, 0, 0.5], ["F", "18h", 0.1151, 0.8849, 0.6582]], "relaxed_in": "r²SCAN+U (U = 2.5 eV on Fe)", "starting_structure": "a calculated one, made by putting other elements into a structure from the Materials Project or the Crystallography Open Database and relaxing it with the learned potential PET-OMat"}, "ground_state": {"method": "r²SCAN+U", "program": "our DFT code", "energy_above_hull_meV_per_atom": 15, "magnetic_order": "ferromagnetic", "kind_of_order_is_decided_in_this_method": false}, "notes_on_the_results": {"notes": ["The remaining notes are on the crystal's structure and ground state.", "The crystal lies 15 meV per atom above another structure of this formula, one built by analogy with a form of BaNiF₆, in space group C2/m, which starts out like this one and relaxes to a lower minimum.", "The Fe ions lie on a symmetry axis and, by a rough count from the net moment, may have their d level partly filled. Uniform strains that split it led to no clearly lower state, but no run started from a Jahn–Teller distortion that alternates from ion to ion. So r²SCAN+U could have missed a gap that needs such a distortion, or an order of the orbitals or charges.", "The crystal comes out as a metal with its U, which suits insulators: a U favours moments, and an order of charges or orbitals that would open a gap can be missed."]}, "run_times": {"this_property": ["Our DFT code, r²SCAN+U single point with Bader charges (8 atoms, 10×10×10 k-mesh, spin-polarised): 18 s on 16 vCPUs (AMD EPYC)."]}}